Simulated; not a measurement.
{"formula": "BaCa4Se5", "space_group": "C2/m", "property": "large polarons", "method": {"name": "r²SCAN+rVV10, by Fröhlich's model and Feynman's solution of it, from the band masses, the Born charges and the vibrations at Γ, with the response to a field in r²SCAN", "program": "dft", "known_error": "In our tests on six simple semiconductors and halides, the electrons' coupling lay within 20% of the value that follows from measurements in five (listed by Devreese, arXiv:cond-mat/0004497) and was half of it in CuCl (whose measured phonon we took from memory), and holes, edges of d or f bands and compounds of Pb, Bi or Po weren't tested."}, "notes": ["Spin–orbit coupling is left out. Where an edge is made of the levels of Se, other than s levels, it can change that carrier's mass severalfold, and the other values change with the mass.", "Masses are in electron masses, at the polar phonons' energy from each band edge, and α is the Fröhlich coupling. The model leaves out short-range forces, which can trap a carrier whatever its α.", "Here k is in the reciprocal vectors of the cell that is given.", "The remaining notes are on the crystal's structure and ground state.", "The gap in r²SCAN+rVV10 is typically 20 to 30% too narrow, by our tests."], "values": {"electron_frohlich_coupling": null, "electron_polaron_binding_meV": null, "electron_polaron_mass_m_e": null, "hole_frohlich_coupling": 1.95, "hole_polaron_binding_meV": 58, "hole_polaron_mass_m_e": 1.1, "mean_longitudinal_polar_phonon_meV": 29}, "structure": {"cell": {"a": 14.204, "b": 4.271, "c": 10.528, "beta": 119.5}, "sites": [["Ba", "2a", 0, 0, 0], ["Ca", "4i", 0.2003, 0, 0.7922], ["Ca", "4i", 0.4026, 0, 0.5984], ["Se", "2c", 0, 0, 0.5], ["Se", "4i", 0.2058, 0, 0.3143], ["Se", "4i", 0.3904, 0, 0.1106]], "relaxed_in": "r²SCAN+rVV10", "starting_structure": "a calculated one from the Alexandria database"}, "ground_state": {"method": "r²SCAN+rVV10", "program": "dft", "energy_above_hull_meV_per_atom": 38, "magnetic_order": "none"}, "notes_on_the_results": {"notes": ["ε∞ is 5.09 and ε₀ is 11.7, and 1/ε∞ − 1/ε₀, as a mean over directions, is 0.111. The longitudinal polar modes that screen most lie between 25 and 31 meV.", "Electrons, at the zone-boundary point k = (1, 0, 0): the conductivity mass is 0.41, and α uses ⟨√m⟩² = 0.45. Summed over the polar modes, α is 1.63, and with a mean phonon of 29 meV the length √(ħ/2mω) is 17.0 Å. The polaron is bound by 48.3 meV, and its mass is 0.58. With the band's anisotropy, the coupling adds to the polaron's mass, to first order, as α = 1.84 would in a round band. By direction and band, the masses run from about 0.30 to 1.4 or more, so one mass stands for them only roughly. None of these numbers for the electrons counts as a value, since in r²SCAN+rVV10 another valley at the zone-boundary point k = (0.5, 0.5, 0), or a flat stretch of the band, lies within 0.05 eV of their edge, and the model leaves that out.", "Holes, at Γ: the conductivity mass is 0.78, and α uses ⟨√m⟩² = 0.66, over 3 bands. Summed over the polar modes, α is 1.95, and with a mean phonon of 29 meV the length √(ħ/2mω) is 14.1 Å. The polaron is bound by 58.2 meV, and its mass is 1.1. The bands' mixing, which is left out, would make the polaron heavier. By direction and band, the masses run from about 0.22 to 1.1 or more, so one mass stands for them only roughly.", "Each band within 0.12 eV of an edge is calculated out to 0.4 Å⁻¹ from it, and interpolated smoothly between the calculated directions. The conductivity mass is from the carriers' mean squared speed in those bands, by Boltzmann's weights. Their kT is set to two fifths of the phonons' energy, so that a parabolic band's current would be carried at that energy.", "For the coupling and the range of masses, a band is taken as a parabola in each direction, which understates α and the polaron's mass where it flattens further out. Where it doesn't reach the phonons' energy, the parabola is fitted where it comes nearest to that, and is rough. In the coupling, a split-off band counts by its Boltzmann factor at 300 K, or is left out if it's over 0.04 eV away and flat in some direction. A polaron's mass is the conductivity mass times the factor that Feynman's whole solution gives for the ellipsoid that best fits its band."]}, "run_times": {"this_property": ["r²SCAN+rVV10 finite-difference Γ-point phonons with their ground state (10 atoms, 81 k-points): 88 s on 16 vCPUs (AMD EPYC).", "r²SCAN DFPT permittivity and Born charges with their ground state (10 atoms, 81 k-points, further k-points of its own for the field's response): 25 s on 16 vCPUs (AMD EPYC).", "r²SCAN+rVV10 single point with band energies, 2 runs (10 atoms, 36 k-points, bands at 105 k-points): 7 to 18 s each on 16 vCPUs.", "r²SCAN+rVV10 single point with band energies, 2 runs (10 atoms, 36 k-points, bands at 22 k-points): 14 s each on 4 vCPUs (AMD EPYC).", "Together these used 39 vCPU-minutes."]}}